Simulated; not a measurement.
{"formula": "KMnHfS3", "space_group": "Cmcm", "property": "Bader charges", "method": {"name": "r²SCAN, with Bader's analysis of the density", "program": "our DFT code", "known_error": "In our tests on over 100 crystals, our DFT code's and VASP's mean charges of an element differed by 0.01 e in the median, and by about 0.3 e at most, in perchlorates, where our DFT code's match a calculation with all the electrons."}, "notes": ["A Bader charge is not an oxidation state: in a salt it's usually smaller, and in an alloy it also counts how the atoms share the space.", "Our own script averages the atoms' charges, and gives any maximum of the density on a bond between two like atoms of a non-metal or metalloid to those atoms.", "Electrons between the atoms, as in an electride, count as an atom's unless the density has a maximum there.", "The values leave out spin–orbit coupling.", "The remaining notes are on the crystal's structure and ground state.", "Without a U, r²SCAN can turn an insulating sulfide or selenide with moments into a metal, as r²SCAN did GaV₄S₈ in our tests, though most such metals had no gap in HSE06 either.", "r²SCAN can give a metal moments that are too large, or that the real one lacks, and can choose the wrong order."], "caution": "The crystal's structure or ground state is in some doubt; see the notes after the results.", "values": {"mean_charges_e": {"K": 0.84, "Mn": 0.98, "Hf": 2.05, "S": -1.29}, "mean_basin_volumes_Å3": {"K": 20.9, "Mn": 12.3, "Hf": 13.0, "S": 28.9}}, "structure": {"cell": {"a": 3.779, "b": 14.263, "c": 9.858}, "sites": [["K", "4c", 0, 0.2602, 0.25], ["Mn", "4c", 0, 0.5394, 0.25], ["Hf", "4a", 0, 0, 0], ["S", "4c", 0, 0.9397, 0.25], ["S", "8f", 0, 0.3785, 0.5473]], "relaxed_in": "r²SCAN", "starting_structure": "a calculated one from the Open Quantum Materials Database"}, "ground_state": {"method": "r²SCAN", "program": "our DFT code", "energy_above_hull_meV_per_atom": 34, "magnetic_order": "ferromagnetic", "kind_of_order_is_decided_in_this_method": false}, "notes_on_the_results": {"notes": ["The remaining notes are on the crystal's structure and ground state.", "The magnetic order is undecided, since the lowest states are too close to rank with confidence."]}, "run_times": {"this_property": ["Our DFT code, r²SCAN single point with Bader charges (12 atoms, 432 k-points, spin-polarised): 55 s on 16 vCPUs (Intel Xeon)."]}}